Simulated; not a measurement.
{"formula": "CrPuO4(OH)2", "space_group": "P-1", "property": "magnetic ground state among collinear orders", "method": {"name": "r²SCAN", "program": "dft", "known_error": "On compounds of Ce, Yb and the actinides in our tests, it told rightly whether a magnet has a net moment or is an antiferromagnet in 29 of 41, and gave moments to 30 of 43 that have no magnetic order."}, "notes": ["The moments are spins alone, and a site's is that within a sphere whose radius is about 0.4 of its atom's shortest bond.", "A label such as O2 counts that element's sites, in the structure's order.", "The values with spin–orbit coupling rest on a further run, with no atom moved and the spins started along c. All the others leave it out. A small change in an actinide's spin doesn't show that the coupling matters little.", "A partly filled 5f shell has several states in r²SCAN, and a calculation can end in one that is up to 0.1 eV per atom above the lowest, with another gap and another ranking of the magnetic orders.", "The moments on plutonium are the spins alone, without the orbital moment, which opposes the spin and is usually as large or larger. The real moments on plutonium, and their order, may be quite different, or they may vanish.", "r²SCAN puts the filled 5f levels of plutonium too high and the empty ones too low, so the real gap may be much wider than r²SCAN's, as it was by 1.5 to 2 eV in our tests of three dioxides."], "caution": "Some of these results are doubtful; see the notes after them.", "structure": {"cell": {"a": 4.89, "b": 5.089, "c": 5.362, "alpha": 63, "beta": 89.74, "gamma": 63.64}, "sites": [["Cr", "1a", 0, 0, 0], ["Pu", "1f", 0.5, 0, 0.5], ["O", "2i", 0.0782, 0.5367, 0.2313], ["O", "2i", 0.254, 0.8658, 0.7512], ["O", "2i", 0.368, 0.8756, 0.2518], ["H", "2i", 0.115, 0.4732, 0.7764]], "relaxed_in": "r²SCAN", "starting_structure": "a calculated one from the Alexandria database"}, "values": {"magnetic_order": "ferromagnetic", "kind_of_order_is_decided_in_this_method": true, "net_moment_μB_per_formula_unit": 4.0, "magnetisation_T": 0.45, "site_moments_μB": {"Cr": 2.16, "Pu": 1.53, "O2": -0.12, "O3": -0.14}, "with_spin_orbit": {"sizes_of_spin_moments_μB": {"Cr": 2.16, "Pu": 1.41}, "net_spin_moment_μB_per_formula_unit": 3.94}, "without_it_on_the_same_k_points": {"sizes_of_spin_moments_μB": {"Cr": 2.16, "Pu": 1.53}, "net_spin_moment_μB_per_formula_unit": 4.0}, "list_of_orders": [{"order": "parallel spins", "energy_meV_per_magnetic_atom": 0}, {"order": "spins opposed in none of the Cr–Pu pairs at 3.62 Å, none at 3.64 Å and half at 3.96 Å", "energy_meV_per_magnetic_atom": 4.8}, {"order": "spins opposed in none of the Cr–Pu pairs at 3.62 Å, none at 3.64 Å and all at 3.96 Å", "energy_meV_per_magnetic_atom": 9.4}, {"order": "spins opposed in all of the Cr–Pu pairs at 3.62 Å, none at 3.64 Å and none at 3.96 Å", "energy_meV_per_magnetic_atom": 27}, {"order": "spins opposed in none of the Cr–Pu pairs at 3.62 Å, all at 3.64 Å and none at 3.96 Å (1.0 μB on Pu)", "energy_meV_per_magnetic_atom": 38}]}, "ground_state": {"method": "r²SCAN", "program": "dft", "energy_above_hull_meV_per_atom": 148}, "notes_on_the_results": {"notes": ["By their coarse meshes of k-points, the list's energies can be several meV off.", "The pairs that O bridges at over 140° are Cr–O–Pu at 3.64 Å (141°).", "This is the lowest state found from 14 collinear starts. The list's distances and energies, per Cr or Pu atom, are from rougher runs with fewer k-points, on the structure relaxed from parallel spins. With the two compared states relaxed and with the full k-points, the best other state of short period (spins opposed in none of the pairs at 3.62 Å, none at 3.64 Å and all at 3.96 Å) lies 8.9 meV per Cr or Pu atom higher. An order that turns over less often, as with two layers up and two down, or unevenly, as with one spin in four, lies closer to parallel spins, at +4.6 meV per Cr or Pu atom with the full k-points, but isn't counted as the best other state. The list leaves out further states, from +36 up."]}}